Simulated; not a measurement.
{"title": "On ScF₃(100) at its sixfold site, HCl hands one Cl to one Sc atom, and leaves with one of the surface's halogen atoms", "sort": "barrier of a ligand exchange", "process": "A model of a step in thermal atomic layer etching. Materials and reagents are varied systematically, so this pair needn't be a known or workable etch.", "equation": "F* + HCl → Cl* + HF", "notation": "A star marks what is bound to the surface. Each gas is the one written molecule, though some would condense or form dimers, as those of Al and Ga do strongly.", "surface": "ScF₃(100) at its sixfold site. The reacting atom is one of the top Sc atoms, chosen for its bonds to F. It starts with 6 F as neighbours, of which 1 F is terminal. Only paths that hand the ligand to that atom were searched.", "series": [{"series": "On fluorides and fluorinated surfaces, HCl hands one Cl to a metal atom, and leaves with one of the surface's halogen atoms", "what_changes": "the surface", "here": "ScF₃(100) at its sixfold site"}, {"series": "On ScF₃(100) at its sixfold site, a reagent hands one Cl to one Sc atom, and leaves with one of the surface's halogen atoms", "what_changes": "the reagent", "here": "HCl"}, {"series": "On ScF₃(100) at its sixfold site, HL hands one L to one Sc atom, and leaves with one of the surface's halogen atoms", "what_changes": "the ligand L", "here": "Cl"}], "method": {"slab": "The slab was cut from the crystal, at r²SCAN+rVV10's lattice, as a stoichiometric and nonpolar one whose ending the learned potential PET-MAD chose. Both its sides were relaxed in r²SCAN+rVV10 before its lowest atoms were held. For this record DFT relaxed all but the 35 held atoms of the slab's 120 (Sc₃₀F₉₀), in a periodic cell of 12.72 by 12.72 Å at 90° (1.62 nm²) that is 25 Å high.", "dft": "Plane-wave PAW DFT, with a cutoff of 570 eV (around which the plane waves fade out), the Γ point alone, Gaussian smearing of 0.02 eV and a dipole correction. Each gas is one molecule in a box, at the same cutoff. Structures were converged on r²SCAN+rVV10's own forces, to 0.03 eV/Å unless a doubt says otherwise, by our optimiser, in which a learned potential only chooses the next point. Each energy is then a single point with a search for lower electronic states, magnetic ones included. The values in HSE06-D3(BJ), rev-vdW-DF2, RPBE and ωB97M-V are such single points on r²SCAN+rVV10's structures, and not those methods' own minima or saddles. RPBE has no dispersion term, so can put a state that dispersion binds, as it does a large adsorbed molecule, far too high.", "search": "Paths were searched with the potential PET-MAD (PET-MAD-S 1.6, learned from r²SCAN without spin), with D3(BJ) added. From 15 choices of reacting atoms it relaxed 224 poses with the bonds half made, tried to climb from 37 of them to saddles, and drove the bonds from 20 other starts, and found 30 paths, repeats included. The choices were of these sorts: H goes to a terminal F of the same Sc atom; H goes to a bridging F of the same Sc atom; H goes to a bridging F that isn't bonded to that Sc atom. 5 of the lowest paths were then tried in DFT. The record gives one that runs downhill from the gas if there is one, and otherwise the lowest, preferring those without side reactions. Each saddle has a negative curvature in DFT, and was followed down on both sides. A lower path, or another reaction altogether, may exist. Any barrier between the gas and the path's start wasn't searched for in DFT. Where a path's products lie above its saddle, it was ranked mostly by their energy in the potential. The potential also searched for deeper bound states, from about 30 starts in which the ligand had already passed.", "zero_point_terms": "They are harmonic, from the vibrations of 9 atoms at and around the reacting bonds, with all the others held.", "warnings": "The optimiser's points go through the program's interface for dynamics, which can warn of a trajectory's energy whenever the search jumps to an unrelated structure. A real change of electronic state at a given structure shows against its single point, and is then listed as a doubt."}, "known_errors": ["This sort missed our check against the temperatures at which chlorosilanes begin to exchange Cl for F on fluoride powders, which tests only an order. Over 14 cases, the path's highest point over the free reagent in r²SCAN+rVV10 put 16 of 22 like pairs (73%) in the measured order, where the mark was 75% and chance gives 50%. No other reagent or sort of surface was tested. Si(CH₃)₄, which doesn't react, lay above SiCl₄ on 5 of the 5 fluorides that have both values, where the mark was 5 of 6. No single step's measured barrier was found.", "A search with twice the effort and another seed led DFT to a highest saddle or a product over 0.1 eV lower in 8 of 28 repeated cases (by up to 1.19 eV), and to another sort of outcome in 3. On bare oxides alone, it found a lower one in 4 of 7. A finer k-mesh changed 14 cases' energies by 0.003 eV on average (0.4% of their mean size), and by at most 0.01.", "Molecules and crystals passed our check of the changes between like cases, against measured or tabulated enthalpies, which include the vibrations that these energies lack. r²SCAN+rVV10's mean errors, with their shares of the enthalpies' mean size, were 0.17 eV (5%) for 19 sublimations of halides, 0.10 eV (9%) for 13 gaseous dimers and adducts, 0.31 eV (33%) for 9 gas reactions that each exchange two to four F for Cl (half of it from InF₃ alone) and 0.33 eV (35%) for 4 reactions that form gaseous acetylacetonates. In the first two groups its values mostly lie above the enthalpies. On r²SCAN+rVV10's structures the four shares were 4, 8, 50 and 52% in HSE06-D3(BJ); 11, 10, 39 and 46% in rev-vdW-DF2; 43, 42, 41 and 53% in RPBE; 4, 5, 35 and 24% in ωB97M-V.", "Energies are electronic ones, extrapolated to no smearing, with no zero-point, thermal or entropy terms and no spin–orbit coupling. They hold for this slab and coverage, and the slab's size wasn't varied for this case."], "doubts": ["Some of these results are doubtful; see the notes after them."], "reacting_bonds": {"site_and_mechanism": "H goes to a terminal F of the same Sc atom", "bonds_to_form": ["Cl122–Sc30", "H121–F115"], "bonds_to_break": ["H121–Cl122"], "bonds_free_to_break_or_stay": ["F115–Sc30"]}, "outcome": "One saddle was found on the path. This path's largest rise is from the path's end to the products apart. Off this path, a larger rise is the leaving molecule's desorption (with any later settling of the surface), after the exchange, from the most strongly bound state that a separate search found.", "values": [{"quantity": "barrier", "definition": "The energy of the saddle less that of the path's start.", "eV": {"r²SCAN+rVV10": 0.04, "HSE06-D3(BJ)": 0.03, "rev-vdW-DF2": 0.04, "RPBE": 0.05, "ωB97M-V": 0.11}, "agreement": "The slab's 4 methods with dispersion span 0.08 eV.", "zero_point_term_to_add_eV": {"r²SCAN+rVV10": -0.01}}, {"quantity": "saddle's energy from the gas", "definition": "The energy of the saddle less that of the reactants apart. It's negative where the saddle lies below the gas's level.", "eV": {"r²SCAN+rVV10": -0.35, "HSE06-D3(BJ)": -0.2, "rev-vdW-DF2": -0.2, "RPBE": 0.25, "ωB97M-V": -0.3}, "agreement": "The slab's 4 methods with dispersion agree on the sign, and span 0.15 eV, or 43% of r²SCAN+rVV10's value. RPBE, without dispersion, has the opposite sign to r²SCAN+rVV10.", "zero_point_term_to_add_eV": {"r²SCAN+rVV10": 0.04}}, {"quantity": "reverse barrier", "definition": "The energy of the saddle less that of the path's end.", "eV": {"r²SCAN+rVV10": 0.76, "HSE06-D3(BJ)": 0.88, "rev-vdW-DF2": 0.71, "RPBE": 0.72, "ωB97M-V": 0.75}, "agreement": "The slab's 4 methods with dispersion span 0.17 eV, or 22% of r²SCAN+rVV10's value.", "zero_point_term_to_add_eV": {"r²SCAN+rVV10": -0.06}}, {"quantity": "largest rise", "definition": "Each method's own largest rise from one state to a later one, between the reactants and the products, among the path's states that it calculated. In r²SCAN+rVV10 it's from the path's end to the products apart.", "eV": {"r²SCAN+rVV10": 1.28, "HSE06-D3(BJ)": 1.16, "rev-vdW-DF2": 1.13, "RPBE": 0.74, "ωB97M-V": 1.21}, "agreement": "The slab's 4 methods with dispersion span 0.15 eV, or 12% of r²SCAN+rVV10's value.", "zero_point_term_to_add_eV": {"r²SCAN+rVV10": -0.05}}, {"quantity": "adsorption energy", "definition": "The energy of the path's start less that of the reactants apart. It's negative where the gas binds, before it reacts. Only places near the reacting sites were searched.", "eV": {"r²SCAN+rVV10": -0.4, "HSE06-D3(BJ)": -0.22, "rev-vdW-DF2": -0.24, "RPBE": 0.2, "ωB97M-V": -0.41}, "agreement": "The slab's 4 methods with dispersion agree on the sign, and span 0.19 eV, or 47% of r²SCAN+rVV10's value. RPBE, without dispersion, has the opposite sign to r²SCAN+rVV10.", "zero_point_term_to_add_eV": {"r²SCAN+rVV10": 0.06}}, {"quantity": "reaction energy", "definition": "The energy of the products apart less that of the reactants apart. It's negative where the step releases energy. The surface after was relaxed from this path's end, and may not be in its lowest form.", "eV": {"r²SCAN+rVV10": 0.17, "HSE06-D3(BJ)": 0.08, "rev-vdW-DF2": 0.21, "RPBE": 0.28, "ωB97M-V": 0.15}, "agreement": "The slab's 4 methods with dispersion agree on the sign, and span 0.13 eV, or 76% of r²SCAN+rVV10's value. RPBE, without dispersion, has the same sign as r²SCAN+rVV10.", "zero_point_term_to_add_eV": {"r²SCAN+rVV10": 0.05}}, {"quantity": "reaction energy before anything leaves", "definition": "The energy of the path's end less that of the reactants apart.", "eV": {"r²SCAN+rVV10": -1.12, "HSE06-D3(BJ)": -1.07, "rev-vdW-DF2": -0.91, "RPBE": -0.47, "ωB97M-V": -1.06}, "agreement": "The slab's 4 methods with dispersion agree on the sign, and span 0.21 eV, or 19% of r²SCAN+rVV10's value. RPBE, without dispersion, has the same sign as r²SCAN+rVV10.", "zero_point_term_to_add_eV": {"r²SCAN+rVV10": 0.1}}, {"quantity": "desorption energy of what leaves", "definition": "The energy of the products apart less that of the path's end. It includes the surface's relaxation afterwards, and no barrier to it was searched for.", "eV": {"r²SCAN+rVV10": 1.28, "HSE06-D3(BJ)": 1.16, "rev-vdW-DF2": 1.13, "RPBE": 0.74, "ωB97M-V": 1.21}, "agreement": "The slab's 4 methods with dispersion agree on the sign, and span 0.15 eV, or 12% of r²SCAN+rVV10's value. RPBE, without dispersion, has the same sign as r²SCAN+rVV10.", "zero_point_term_to_add_eV": {"r²SCAN+rVV10": -0.05}}, {"quantity": "reaction energy once the surface has settled", "definition": "The same equation's energy, with the surface after in the lowest form that a separate search found for the ligand on that atom. It was relaxed by DFT, at a cutoff of 570 eV throughout, and no path to it was calculated. This record's doubts don't cover that form.", "eV": {"r²SCAN+rVV10": 0.04, "rev-vdW-DF2": 0.13, "RPBE": 0.32, "HSE06-D3(BJ)": 0.04, "ωB97M-V": -0.02}, "agreement": "The slab's 4 methods with dispersion lie on both sides of zero, and span 0.15 eV. RPBE, without dispersion, has the same sign as r²SCAN+rVV10."}, {"quantity": "energy of the deepest bound state that a separate search found", "definition": "From the reactants apart. The potential proposed it, and DFT relaxed it. The way into it wasn't calculated. In it the exchange is done, and the molecule that is to leave is still adsorbed. It has the bonds Sc23–F115 2.09, Sc30–Cl122 2.31 and F115–H121 1.05 Å.", "eV": {"r²SCAN+rVV10": -1.22, "HSE06-D3(BJ)": -1.17, "rev-vdW-DF2": -0.99, "RPBE": -0.49, "ωB97M-V": -1.18}, "agreement": "The slab's 4 methods with dispersion agree on the sign, and span 0.23 eV, or 19% of r²SCAN+rVV10's value. RPBE, without dispersion, has the same sign as r²SCAN+rVV10."}, {"quantity": "rise from that state", "definition": "The energy of the leaving gas and the surface after the step, less that state's. It is the leaving molecule's desorption (with any later settling of the surface), after the exchange, from the most strongly bound state that a separate search found. It matters only if the molecule reaches that state. The other values count from the path's own states.", "eV": {"r²SCAN+rVV10": 1.39, "HSE06-D3(BJ)": 1.25, "rev-vdW-DF2": 1.21, "RPBE": 0.77, "ωB97M-V": 1.33}, "agreement": "The slab's 4 methods with dispersion span 0.18 eV, or 13% of r²SCAN+rVV10's value."}], "rate_constants": {"about": "log₁₀ of rates in s⁻¹ over one saddle at one site, by harmonic transition-state theory. Each takes its method's energies, and r²SCAN+rVV10's quantum vibrations of the atoms that the zero-point terms cover, with those under 50 cm⁻¹ raised to that. The spread is that of the methods with dispersion. It isn't the whole error, since tunnelling, other paths, anharmonic motion and the other atoms' entropy are left out. None is given where a barrier is too low for the theory, or from a molecule that the method binds by under 3kT. They haven't been checked against measurements, and aren't rates of growth or etching.", "tables": [{"of": "From the gas over the saddle. It's for a free site and an ideal gas at 1 Torr, and holds while adsorbed molecules mostly desorb again. None is given where they would mostly fill the site. The products lie above this saddle, so the whole step can be far slower.", "rates": [{"celsius": 150, "log10_per_second": {"r²SCAN+rVV10": null, "HSE06-D3(BJ)": 3.9, "rev-vdW-DF2": 4.0, "RPBE": -1.4, "ωB97M-V": null}}, {"celsius": 250, "log10_per_second": {"r²SCAN+rVV10": null, "HSE06-D3(BJ)": 3.5, "rev-vdW-DF2": 3.6, "RPBE": -0.8, "ωB97M-V": 4.5}}, {"celsius": 350, "log10_per_second": {"r²SCAN+rVV10": 4.5, "HSE06-D3(BJ)": 3.3, "rev-vdW-DF2": 3.3, "RPBE": -0.4, "ωB97M-V": 4.1}, "spread_in_decades": 1.2}]}, {"of": "From the path's start over the saddle. The molecule can desorb instead, so this doesn't rank gases by how readily they react. The products lie above this saddle, so the whole step can be far slower.", "rates": [{"celsius": 150, "log10_per_second": {"r²SCAN+rVV10": null, "HSE06-D3(BJ)": null, "rev-vdW-DF2": null, "RPBE": null, "ωB97M-V": 11.0}}, {"celsius": 250, "log10_per_second": {"r²SCAN+rVV10": null, "HSE06-D3(BJ)": null, "rev-vdW-DF2": null, "RPBE": null, "ωB97M-V": 11.2}}, {"celsius": 350, "log10_per_second": {"r²SCAN+rVV10": null, "HSE06-D3(BJ)": null, "rev-vdW-DF2": null, "RPBE": null, "ωB97M-V": 11.3}}]}, {"of": "Backwards from the path's end over the saddle. The molecule can desorb instead, so this doesn't rank gases by how readily they react.", "rates": [{"celsius": 150, "log10_per_second": {"r²SCAN+rVV10": 4.2, "HSE06-D3(BJ)": 2.9, "rev-vdW-DF2": 4.9, "RPBE": 4.8, "ωB97M-V": 4.4}, "spread_in_decades": 2.0}, {"celsius": 250, "log10_per_second": {"r²SCAN+rVV10": 5.9, "HSE06-D3(BJ)": 4.8, "rev-vdW-DF2": 6.4, "RPBE": 6.3, "ωB97M-V": 6.0}, "spread_in_decades": 1.6}, {"celsius": 350, "log10_per_second": {"r²SCAN+rVV10": 7.0, "HSE06-D3(BJ)": 6.1, "rev-vdW-DF2": 7.4, "RPBE": 7.4, "ωB97M-V": 7.1}, "spread_in_decades": 1.3}]}]}, "states": {"about": "All of these are r²SCAN+rVV10's, unless a key names another method. An atom's number is its place in the cell, and a bonded neighbour is any atom within about 1.3 times the sum of the covalent radii, which at a saddle can be a mere contact. Energies count from the surface before the step, with any arriving gas far away. An imaginary wavenumber is from DFT's curvature along a direction that the optimiser's model gave, so its size is a lower limit. Stiff vibrations are the harmonic ones above 1300 cm⁻¹, of the atoms around the reacting bonds alone. A slab's gap and edges are those of the whole thin slab at its k-points, surface states and underside included, so they aren't the material's own. Where a molecule has no bound empty level, its LUMO is a state of its box. The dipole is the whole cell's, and is positive where its positive end is on top.", "in_order": [{"state": "the surface before the step", "is": "a minimum", "lengths_Å": {"F115–Sc30": 1.83}, "bonded_neighbours_Å": {"Sc30": "F115 1.83, F93 2.07, F106 2.07, F110 2.07, F92 2.07, F90 2.15", "F115": "Sc30 1.83"}, "bader_charges_e": {"Sc30": 2.25, "F115": -0.69}, "gap_eV": {"r²SCAN+rVV10": 5.96, "HSE06-D3(BJ)": 7.66}, "band_edges_from_the_vacuum_eV": {"r²SCAN+rVV10": {"highest_filled": -10.08, "lowest_empty": -4.12}, "HSE06-D3(BJ)": {"highest_filled": -11.18, "lowest_empty": -3.52}}, "dipole_e_Å": 0.01}, {"state": "the arriving gas", "is": "a molecule of HCl", "lengths_Å": {"H121–Cl122": 1.28}, "stiff_vibrations_per_cm": [2969], "bonded_neighbours_Å": {"H121": "Cl122 1.28", "Cl122": "H121 1.28"}, "bader_charges_e": {"H121": 0.29, "Cl122": -0.29}, "homo_lumo_gap_eV": {"r²SCAN+rVV10": 7.77, "HSE06-D3(BJ)": 8.29}}, {"state": "the path's start", "is": "a minimum", "energy_eV": -0.4, "lengths_Å": {"Cl122–Sc30": 2.81, "H121–F115": 2.06, "H121–Cl122": 1.29, "F115–Sc30": 2.15}, "stiff_vibrations_per_cm": [2843], "bonded_neighbours_Å": {"Sc30": "F92 2.03, F93 2.03, F110 2.03, F90 2.04, F115 2.15, F106 2.19, Cl122 2.81", "F115": "Sc23 2.10, Sc30 2.15", "H121": "Cl122 1.29", "Cl122": "H121 1.29, Sc30 2.81"}, "bader_charges_e": {"Sc30": 2.27, "F115": -0.78, "H121": 0.37, "Cl122": -0.32, "sum over the atoms from the gas": 0.05}, "gap_eV": {"r²SCAN+rVV10": 5.92, "HSE06-D3(BJ)": 7.61}, "dipole_e_Å": 0.53, "other_bonds_since_the_reactants": "Sc23–F115 formed"}, {"state": "the saddle", "is": "a saddle", "energy_eV": -0.35, "lengths_Å": {"Cl122–Sc30": 2.7, "H121–F115": 1.51, "H121–Cl122": 1.35, "F115–Sc30": 2.5}, "angles_deg": {"H121–Cl122–Sc30": 73, "F115–Sc30–Cl122": 63, "Cl122–H121–F115": 146, "Sc30–F115–H121": 78}, "imaginary_wavenumber_per_cm": 109, "stiff_vibrations_per_cm": [2182], "bonded_neighbours_Å": {"Sc30": "F92 2.00, F93 2.02, F110 2.03, F90 2.03, F106 2.13, F115 2.50, Cl122 2.70", "F115": "Sc23 2.05, Sc30 2.50", "H121": "Cl122 1.35", "Cl122": "H121 1.35, Sc30 2.70"}, "bader_charges_e": {"Sc30": 2.27, "F115": -0.77, "H121": 0.47, "Cl122": -0.44}, "gap_eV": {"r²SCAN+rVV10": 5.8, "HSE06-D3(BJ)": 7.21}, "dipole_e_Å": 0.35, "other_bonds_since_the_reactants": "Sc23–F115 formed"}, {"state": "the path's end", "is": "a minimum", "energy_eV": -1.12, "lengths_Å": {"Cl122–Sc30": 2.43, "H121–F115": 1.01, "H121–Cl122": 1.79, "F115–Sc30": 3.85}, "stiff_vibrations_per_cm": [2505], "bonded_neighbours_Å": {"Sc30": "F92 2.01, F93 2.04, F110 2.04, F106 2.05, F90 2.05, Cl122 2.43", "F115": "H121 1.01, Sc23 2.12", "H121": "F115 1.01", "Cl122": "Sc30 2.43"}, "bader_charges_e": {"Sc30": 2.24, "F115": -0.75, "H121": 0.7, "Cl122": -0.66}, "gap_eV": {"r²SCAN+rVV10": 4.93, "HSE06-D3(BJ)": 6.24}, "dipole_e_Å": 0.09, "other_bonds_since_the_reactants": "Sc23–F115 formed"}, {"state": "the surface after the step", "is": "a minimum", "lengths_Å": {"Cl122–Sc30": 2.31}, "bonded_neighbours_Å": {"Sc30": "F93 2.05, F110 2.06, F92 2.06, F106 2.06, F90 2.12, Cl122 2.31", "Cl122": "Sc30 2.31"}, "bader_charges_e": {"Sc30": 2.21, "Cl122": -0.67}, "gap_eV": {"r²SCAN+rVV10": 4.15, "HSE06-D3(BJ)": 5.39}, "band_edges_from_the_vacuum_eV": {"r²SCAN+rVV10": {"highest_filled": -8.36, "lowest_empty": -4.21}, "HSE06-D3(BJ)": {"highest_filled": -9.0, "lowest_empty": -3.61}}, "dipole_e_Å": -0.08}, {"state": "the leaving gas", "is": "a molecule of HF", "lengths_Å": {"H121–F115": 0.92}, "stiff_vibrations_per_cm": [4093], "bonded_neighbours_Å": {"F115": "H121 0.92", "H121": "F115 0.92"}, "bader_charges_e": {"F115": -0.72, "H121": 0.72}, "homo_lumo_gap_eV": {"r²SCAN+rVV10": 9.74, "HSE06-D3(BJ)": 10.74}}]}, "structures": {"about": "Positions in Å of the reacting groups and the atoms that hold them, with the vacuum along +z. The minima and saddles are r²SCAN+rVV10's. The slab is periodic in its plane, so two bonded atoms may be printed a cell apart.", "the path's start": "Sc23 -3.52 1.19 15.87; Sc30 -0.24 0.09 16.09; F90 0.43 -0.24 14.18; F92 -1.73 0.74 14.87; F93 -0.76 -1.86 16.22; F106 1.83 -0.59 16.35; F110 0.60 1.94 16.24; F115 -2.01 0.60 17.20; H121 -1.03 0.16 18.95; Cl122 0.22 -0.18 18.85", "the saddle": "Sc23 -3.60 1.19 15.91; Sc30 -0.18 0.06 16.09; F90 0.43 -0.24 14.18; F92 -1.75 0.68 15.02; F93 -0.78 -1.86 16.25; F106 1.82 -0.60 16.34; F110 0.58 1.94 16.19; F115 -2.26 0.64 17.36; H121 -1.27 0.37 18.48; Cl122 -0.01 0.04 18.78", "the path's end": "Sc23 -3.79 1.25 15.97; Sc30 0.00 -0.01 16.22; F90 0.27 -0.18 14.20; F92 -1.86 0.60 15.72; F93 -0.61 -1.95 16.22; F106 1.93 -0.65 16.42; F110 0.70 1.91 16.09; F115 -3.27 0.98 18.01; H121 -2.33 0.73 18.27; Cl122 -0.61 0.28 18.56", "the deeper bound state": "Sc23 -3.83 1.21 15.97; Sc30 -0.02 -0.01 16.31; F90 0.13 -0.22 14.21; F92 -1.92 0.56 15.90; F93 -0.65 -1.99 16.29; F106 1.94 -0.67 16.27; F110 0.66 1.91 15.96; F115 -4.00 0.44 17.90; H121 -4.38 -0.53 18.01; Cl122 -0.15 0.28 18.60"}, "notes_on_the_results": {"doubts": ["Off the path, the search met a minimum at -0.96 eV in r²SCAN+rVV10, in which bonds have already changed (H121–Cl122 parted). So there may be an easier way, and no value counts from it.", "One of the potential's lowest adsorbed complexes reacted as DFT relaxed it, by this step or another, so there may be a way with no barrier.", "At the path's start F115 has already moved 2.2 Å, and bonded to a new metal atom. That move's saddle wasn't sought, and may be the higher one.", "This path leaves the surface 0.13 eV above its lowest form, so its reaction energy, and any rise to its products, overstate what the exchange has to cost."]}, "run_times": ["search for a molecule's low forms with the learned potential OrbMol-v2, 2 runs (2 atoms): 9 to 16 s each on 8 vCPUs (AMD EPYC).", "search for the step's paths with the learned potential PET-MAD and D3(BJ) (122 atoms): 4,175 s on 16 vCPUs (Intel Xeon).", "r²SCAN+rVV10 relaxation, with the learned potential PET-MAD choosing the steps, 12 runs (120 to 122 atoms): 48 to 409 s each on 16 vCPUs (AMD EPYC, Intel Xeon, Intel Xeon 6975P-C).", "r²SCAN+rVV10 single point, with a search for lower electronic states, 15 runs (120 to 122 atoms): 88 to 465 s each on 16 vCPUs (AMD EPYC, AMD EPYC 9755, Intel Xeon, Intel Xeon 6975P-C).", "r²SCAN+rVV10 relaxation of a molecule in the DFT code, with the learned potential PET-MAD choosing the steps, 3 runs (2 atoms): 9 to 31 s each on 8 vCPUs (AMD EPYC, Intel Xeon).", "r²SCAN+rVV10 single point of a molecule in the DFT code, with a search for lower electronic states, 5 runs (2 atoms): 14 to 37 s each on 8 vCPUs (AMD EPYC, Intel Xeon).", "r²SCAN+rVV10 search for saddles and their ends in the DFT code, with the learned potential PET-MAD choosing the steps (122 atoms): 953 s on 16 vCPUs (AMD EPYC).", "rev-vdW-DF2 single point of a molecule in the DFT code, with a search for lower electronic states, 4 runs (2 atoms): 14 to 21 s each on 8 vCPUs (AMD EPYC).", "RPBE single point of a molecule in the DFT code, with a search for lower electronic states, 4 runs (2 atoms): 8 to 9 s each on 8 vCPUs (AMD EPYC).", "HSE06-D3(BJ) single point of a molecule in the DFT code, with a search for lower electronic states, 4 runs (2 atoms): 13 to 19 s each on 8 vCPUs (AMD EPYC).", "ωB97M-V single point of a molecule in the DFT code, with a search for lower electronic states, 4 runs (2 atoms): 36 to 66 s each on 8 vCPUs (AMD EPYC).", "rev-vdW-DF2 single point, with a search for lower electronic states, 5 runs (120 to 122 atoms): 48 to 132 s each on 16 vCPUs (AMD EPYC, Intel Xeon).", "RPBE single point, with a search for lower electronic states, 5 runs (120 to 122 atoms): 33 to 96 s each on 16 vCPUs (AMD EPYC, Intel Xeon).", "HSE06-D3(BJ) single point, with a search for lower electronic states, 2 runs (120 atoms): 691 to 710 s each on 16 vCPUs (Intel Xeon).", "ωB97M-V single point, with a search for lower electronic states, 2 runs (120 atoms): 1,162 to 4,051 s each on 16 vCPUs (AMD EPYC, Intel Xeon).", "rev-vdW-DF2 single points on 4 structures in the DFT code, with a search for lower electronic states (122 atoms): 287 s on 16 vCPUs (Intel Xeon 6975P-C).", "RPBE single points on 4 structures in the DFT code, with a search for lower electronic states (122 atoms): 517 s on 16 vCPUs (Intel Xeon).", "HSE06-D3(BJ) single points on 4 structures in the DFT code, with a search for lower electronic states (122 atoms): 70 s on one H100.", "ωB97M-V single points on 4 structures in the DFT code, with a search for lower electronic states (122 atoms): 206 s on one H100.", "r²SCAN+rVV10 force constants by finite differences in the DFT code, 6 runs (120 to 122 atoms): 607 to 1,646 s each on 16 vCPUs (AMD EPYC, Intel Xeon, Intel Xeon 6975P-C).", "r²SCAN+rVV10 force constants by finite differences in the DFT code, 2 runs (2 atoms): 25 to 41 s each on 8 vCPUs (AMD EPYC).", "HSE06-D3(BJ) single point, with a search for lower electronic states, 3 runs (120 to 122 atoms): 20 to 24 s each on one H100.", "ωB97M-V single point, with a search for lower electronic states, 2 runs (122 atoms): 47 to 53 s each on one H100.", "search for bound states with the learned potential PET-MAD and D3(BJ) (122 atoms): 251 s on 16 vCPUs (Intel Xeon).", "ωB97M-V single point, with a search for lower electronic states (120 atoms): 54 s on one H200.", "search for low forms with the learned potential PET-MAD and D3(BJ) (120 atoms): 842 s on 16 vCPUs (Intel Xeon).", "r²SCAN+rVV10 relaxation of a molecule in the DFT code, with the learned potential OrbMol-v2 choosing the steps, 2 runs (2 atoms): 12 to 13 s each on 16 vCPUs (AMD EPYC)."]}